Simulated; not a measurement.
{"formula": "RbNaYF5", "space_group": "C2/c", "property": "spin–orbit splittings at the band edges", "method": {"name": "r²SCAN with spin–orbit coupling", "program": "dft", "known_error": "In our tests on 11 semiconductors with no atom heavier than tellurium, r²SCAN's split-off energies were typically 5% under the measured ones (in Carrier and Wei, arXiv:cond-mat/0403409), while its gaps are usually too narrow, and its spin splittings have had only one test against measurement (Sakano et al., arXiv:1205.3005)."}, "notes": ["The bands, and so the gap, were made self-consistent with spin–orbit coupling, with no atom moved.", "The crystal has an inversion, which with time reversal keeps every level twofold, so no band's spins are split.", "Coordinates of k are in the reciprocal axes of the conventional cell.", "The remaining notes are on the crystal's structure and ground state.", "The gap of a halide in r²SCAN is typically 25 to 35% too narrow, by our tests."], "structure": {"cell": {"a": 7.573, "b": 10.644, "c": 8.369, "beta": 112.04}, "sites": [["Rb", "4e", 0, 0.3335, 0.25], ["Na", "4e", 0, 0.6836, 0.25], ["Y", "4a", 0, 0, 0], ["F", "4e", 0, 0.0632, 0.25], ["F", "8f", 0.0921, 0.1885, 0.592], ["F", "8f", 0.2044, 0.4475, 0.9204]], "relaxed_in": "r²SCAN", "starting_structure": "a calculated one from the Alexandria database"}, "values": {"r²SCAN_gap_without_the_coupling_eV": 7.1, "r²SCAN_gap_with_the_coupling_eV": 7.09, "valence_top_at": "zone-boundary point k = (0.5, 0.5, −0.5)", "conduction_bottom_at": "Γ", "valence_spin_splitting_meV": 0, "valence_spin_splitting_coefficient_α_eV_Å": 0, "conduction_spin_splitting_meV": 0, "conduction_spin_splitting_coefficient_α_eV_Å": 0}, "ground_state": {"method": "r²SCAN", "program": "dft", "energy_above_hull_meV_per_atom": 74, "magnetic_order": "none"}, "notes_on_the_results": {"notes": ["Without the coupling, neither edge is a threefold level that lies clear of the other bands, so no split-off energy is given."]}, "run_times": {"this_property": ["r²SCAN+SOC single point with band energies (16 atoms, 30 k-points, with a search for the band edges over many further k-points): 27 s on 16 vCPUs (Intel Xeon)."]}}